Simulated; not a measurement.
{"material": "amorphous Si₆₅B₃₅ oxynitride with 65% N", "nominal_atomic_percent": {"B": 14.72, "N": 37.66, "O": 20.28, "Si": 27.34}, "how_its_cells_were_made": "The learned potential PET-MAD-S 1.6 cooled 6 melts of about 100 atoms (starting temperature 3900 to 4300 K) at 110 to 120 K/ps, with its pressure corrected to DFT's, to 45% of their starting temperature, and then to 300 K in a few ps. VASP, in r²SCAN+rVV10 without spin, then relaxed each glass's atoms and volume at 0 K. Springs kept the hot anions from pairing. So fast a quench leaves more disorder than a real glass has, and the composition may really crystallise or unmix.", "cell": "Number 5 of 6. One cell's values scatter about the glass's.", "atoms_in_the_cell": {"B": 15, "N": 37, "O": 21, "Si": 27}, "structure": {"method": "A learned potential's quench, last relaxed in r²SCAN+rVV10 by our DFT code.", "cubic_cell_side_angstrom": 10.478, "positions_angstrom": {"B": [[1.29, 1.65, 8.42], [0.36, 4.19, 4.36], [10.33, 5.86, 2.46], [4.42, 3.73, 6.44], [1.34, 8.32, 4.77], [5.62, 7.31, 6.61], [9.08, 3.65, 2.74], [9.26, 7.46, 4.09], [0.03, 6.54, 8.08], [3.05, 9.97, 8.89], [6.62, 0.87, 8.98], [9.39, 7.75, 8.99], [8.62, 0.56, 5.83], [3.95, 5.69, 7.42], [7.12, 9.22, 6.03]], "N": [[5.25, 6.31, 7.57], [1.44, 4.75, 10.45], [3.22, 5.81, 8.62], [10.37, 8.4, 4.43], [5.58, 7.58, 10.0], [6.59, 9.38, 4.67], [6.75, 8.14, 6.93], [7.52, 1.72, 8.22], [2.6, 7.5, 10.46], [7.88, 1.78, 5.55], [7.66, 5.86, 0.62], [9.54, 3.21, 7.0], [9.26, 3.43, 9.92], [7.88, 3.28, 2.05], [0.03, 6.93, 9.51], [1.0, 6.71, 1.85], [4.94, 5.14, 0.91], [5.89, 3.68, 6.69], [8.12, 7.27, 4.98], [3.65, 4.99, 6.17], [5.18, 1.12, 9.02], [3.6, 5.73, 3.34], [9.65, 3.42, 4.03], [6.83, 10.44, 10.14], [1.51, 3.17, 8.22], [9.99, 0.79, 5.46], [5.61, 2.4, 0.93], [9.57, 7.52, 7.55], [9.82, 4.52, 1.69], [0.66, 5.3, 3.63], [2.22, 7.2, 4.72], [5.08, 7.24, 5.29], [2.49, 0.8, 8.39], [9.14, 6.74, 2.83], [6.26, 6.69, 2.91], [6.23, 4.54, 9.36], [3.71, 3.22, 9.54]], "O": [[1.01, 9.89, 0.8], [7.43, 8.43, 1.38], [5.58, 3.97, 3.23], [1.06, 3.73, 5.48], [4.97, 10.44, 1.6], [8.15, 9.96, 6.49], [0.16, 0.44, 3.0], [4.2, 0.05, 4.12], [8.31, 8.34, 9.5], [3.48, 8.78, 8.28], [0.61, 5.53, 7.41], [3.76, 2.62, 6.86], [7.79, 5.63, 7.27], [1.75, 9.66, 4.9], [6.26, 1.45, 3.46], [3.29, 9.98, 10.26], [5.63, 0.97, 6.11], [2.61, 1.05, 2.23], [10.44, 1.31, 8.64], [0.69, 2.15, 0.94], [3.01, 8.96, 2.26]], "Si": [[0.59, 3.95, 7.03], [6.32, 2.73, 2.49], [8.35, 4.29, 0.67], [3.7, 10.39, 2.62], [2.38, 8.99, 0.75], [6.38, 4.98, 7.71], [1.08, 0.78, 1.72], [3.81, 1.94, 8.36], [0.24, 3.63, 0.45], [6.09, 5.96, 10.39], [8.16, 7.14, 6.69], [9.15, 2.38, 8.49], [6.68, 2.11, 6.68], [3.67, 6.3, 4.97], [6.98, 8.75, 10.33], [7.72, 6.93, 1.96], [5.07, 5.41, 2.6], [9.41, 2.46, 5.42], [6.44, 7.65, 4.33], [1.96, 6.29, 3.23], [5.45, 0.79, 0.31], [5.72, 0.37, 4.57], [2.46, 4.3, 9.17], [3.87, 7.42, 9.28], [5.08, 3.7, 10.42], [1.24, 6.48, 0.2], [0.24, 10.13, 4.44]]}}, "density": {"method": "The volume that VASP's r²SCAN+rVV10 gave after the learned potential's quench.", "known_error": "It was 4% from the measured density (root mean square) in 45 oxide glasses and dense films.", "g_per_cm3": 2.56}, "thermal_conductivity": {"method": "Calculated by the harmonic theory of Allen and Feldman, in r²SCAN+rVV10 without spin, by our plane-wave PAW DFT code. That relaxed the cell's atoms again at its volume, to 0.003 eV/Å, and found its force constants by perturbation theory, at 500 eV and Γ. They were interpolated to 4×4×4 wavevectors, with the long-ranged forces of the Born charges. A mode's diffusivity sums its couplings to the others by the heat flux, and we gave that sum's delta function a Gaussian's standard deviation of 2 meV, which is four spacings of the lower half of the modes. The modes have Bose–Einstein statistics, and the structure is frozen at every temperature. Anharmonicity, the long free paths of sound waves, any electrons' heat and a film's interfaces are left out.", "known_error": "It usually reads low, and it failed its check on films. For about 55 bulk oxide glasses at room temperature, it gave a median 0.8 of the measured value, and 0.65 to 1.1 for eight in ten. About a quarter of those were measured as diffusivities, which we multiplied by our own heat capacities. For 19 oxide and nitride films the median was 0.8 too, but that range was 0.5 to 1.6, and it predicted the changes between one laboratory's films no better than assuming none. In–Zn and In–Ga–Zn oxides read 0.45 to 0.75, and no oxide of Hf or Zr could be checked. Other temperatures are nearly unchecked, and the cold values can be much lower still, as Si₃N₄'s was at 100 K.", "at_300_k_w_per_m_k": 1.09, "along_x_y_and_z_at_300_k_w_per_m_k": [1.14, 1.14, 0.977], "by_temperature_w_per_m_k": {"100 K": 0.41, "150 K": 0.645, "200 K": 0.832, "250 K": 0.976, "300 K": 1.09, "400 K": 1.24, "500 K": 1.34, "600 K": 1.41}}, "dielectric_response": {"method": "Perturbation theory in r²SCAN+rVV10 by our DFT code, on a shifted 2×2×2 mesh, with the ions' part from the harmonic modes at Γ. One soft mode can dominate that part in a cell.", "known_error": "These weren't themselves checked against measurements. In 356 oxide cells both constants were a median 2% above those of a method in VASP, whose static constant erred by about 25% against measured oxides. That one was 1.6 to 1.8 times too high for five of nine films with much La or Zr, and only 0.4 to 0.6 of the four highest measured constants, those of Nb₂O₅, SrTa₂O₆, LaLuO₃ and a bismuth borate.", "electronic_dielectric_constant": 3.2, "static_dielectric_constant": 6.04, "mean_born_charges_e": {"B": 2.03, "N": -2.18, "O": -1.8, "Si": 3.25}}, "run_times": ["r²SCAN+rVV10 relaxation, perturbation theory with a field and Allen–Feldman sums in our DFT code (100 atoms): 369 s on 16 vCPUs (AMD EPYC)."]}